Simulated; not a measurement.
{"material": "amorphous SiO₂/largely crystalline HfO₂ with an oxide layer of 75% Dy and 25% Gd", "family": "dipole layers between amorphous silica and largely crystalline hafnia", "design": {"dopant": "Gd", "codopant": "Dy", "share": 75}, "added_cations_1e14_per_cm2": {"Dy": 5.44, "Gd": 1.81}, "method": "Learned potentials made this structure. NEP89 quenched the two films, and PET-MAD relaxed them, and then, with every mass set to 25 u, melted the middle of the stack at 5000 K, held it at 3200 K for 4.5 ps, cooled it to 1400 K in 9 ps and then to 100 K, and relaxed it. r²SCAN in VASP at 420 eV (PAW, Γ point, dipole correction) then relaxed it for up to 12 steps, towards 0.12 eV/Å. Atoms tagged 0 stayed where the potentials put them, and those tagged 2 moved as one body. A threshold shift is the vacuum step of a blank, which is the same stack with a layer of HfO₂, less this stack's. The learned potential is poor for open 4f shells, so it melted Y in place of Dy, and only the DFT relaxation tells the two apart. There Dy is trivalent, with its 4f electrons held in the core, so their levels are left out of the gap. The learned potential is poor for open 4f shells, so it melted Y in place of Gd, and only the DFT relaxation tells the two apart. There Gd is trivalent, with its 4f electrons held in the core, so their levels are left out of the gap. Our DFT code has no PAW file of Eu, Gd or Yb with 4f in the core, so VASP calculated these cells. The undoped ones are our DFT code's.", "check_against_measurements": "This method missed its check: for six elements, differences between mean shifts were 0.32 V off, where 0.25 was allowed and predicting no change gives 0.44. That supports a large change's direction, and not its size. The other quantities are unchecked. Measured with Dy alone, in other stacks: about −0.25 V from a 1 nm cap, of which an unknown share reached the interface (Van Elshocht et al., Journal of Vacuum Science and Technology B 27, 209, 2009). Measured with Gd alone, in other stacks: about −0.35 V from a cap of unknown dose, though +0.11 V without the gate's silicon overlayer (Caraveo-Frescas et al., Applied Physics Letters, 2012).", "limits": "There is no silicon channel, gate metal or fixed charge, and the layer was put at the interface by hand. The potentials have no explicit long-range electrostatics. PET-MAD's energies favour large dipoles more than r²SCAN's do, so it probably exaggerates differences between layers. The slab's free faces can set its gap. The melt's height is fixed by an assumed volume for each oxide, which the added thickness mostly repeats.", "note": "This is one small glass. Its step scatters from glass to glass by 0.6 to 1.2 V, depending on the layer, so only the mean of many is a prediction. A state's shares are of its weight inside VASP's PAW spheres, and another division would give other shares.", "caution": "Some of these results are doubtful; see the notes after them.", "zero_of_the_shifts": "The blank only adds HfO₂ to HfO₂, which should shift nothing, yet its vacuum step lies 0.26 ± 0.05 V from that of the stack with no layer, for an unknown cause. So the zero of these shifts is unsure by about that much, and those from the blank were mostly more negative than the measured ones.", "threshold_shift_of_all_cells_V": {"mean": -0.451, "standard_error": 0.075, "cells": 128, "mean_from_the_stack_with_no_layer": -0.186}, "r2SCAN": {"vacuum_step_hafnia_less_silica_eV": -1.323, "slab_gap_eV": 4.144, "highest_filled_state_shares": {"O": 0.94, "Si": 0.0, "Hf": 0.06, "Gd": 0.0, "Dy": 0.0}, "lowest_empty_state_shares": {"O": 0.12, "Si": 0.0, "Hf": 0.88, "Gd": 0.0, "Dy": 0.0}, "threshold_shift_V": -0.538, "largest_force_left_eV_per_angstrom": 0.08, "dopants": {"Dy": {"effective_coordination_number": 5.53, "oxygen_bond_angstrom": 2.277, "share_of_its_oxygens_on_Si": 0.64, "share_of_its_oxygens_on_Hf": 0.52}, "Gd": {"effective_coordination_number": 5.95, "oxygen_bond_angstrom": 2.327, "share_of_its_oxygens_on_Si": 0.58, "share_of_its_oxygens_on_Hf": 0.58}}, "Si_O_Si_bridges": 37, "oxygens_on_one_Si": 23, "O_O_bonds": 0}, "structure_from_the_learned_potentials": {"cell_angstrom": [10.5, 10.5, 29.0], "elements": "O O O O Si O Si O O O O O Si O O Si Si Si O Si Si O O O Si O Si O O Si O O O Si O O O O O Si Si O O Si O O O O O Si Si O O O O O O Si Si O Si O O O Si Si O O Si O O Si O Hf Hf O O O O O O O O O O O O Hf O O Hf Hf O O O Hf Hf O O Hf O Hf Hf O Hf Hf Hf Hf O O Hf O Hf O O O O O O O O O O Hf O O O O Hf Hf Hf Hf O O O O Hf O Hf O O Hf O O O Gd O Dy Dy O Gd Dy O O O O O Dy O O Dy O O Dy", "tags": "01001111001000010100011011110001001000001110110010001011111100011010110121211222221112211222122211121112112111222212111121112122211212222221211111111111111111111111", "positions_angstrom": [[7.958, 3.794, 7.495], [6.237, 8.622, 9.858], [5.118, 6.359, 5.195], [9.864, 5.05, 5.944], [2.922, 9.595, 9.466], [0.913, 2.754, 9.682], [0.574, 1.883, 13.047], [3.696, 9.69, 13.678], [9.252, 0.925, 7.646], [0.346, 1.408, 5.513], [0.569, 3.496, 12.95], [6.62, 9.999, 7.509], [1.799, 3.466, 8.457], [5.679, 4.941, 7.284], [5.818, 0.955, 5.336], [1.465, 7.546, 11.311], [1.825, 1.175, 6.191], [3.369, 0.683, 14.157], [1.164, 7.209, 6.402], [4.845, 2.131, 5.887], [5.746, 4.946, 5.651], [6.338, 3.7, 9.575], [6.438, 1.95, 11.642], [1.703, 10.051, 6.196], [1.064, 1.199, 10.114], [7.061, 9.864, 16.533], [6.906, 7.561, 10.899], [5.751, 6.506, 11.293], [5.318, 7.782, 7.524], [0.31, 5.913, 6.976], [3.46, 8.271, 5.85], [1.917, 1.293, 13.755], [8.858, 8.914, 8.675], [5.643, 9.071, 8.458], [2.723, 8.46, 10.68], [2.117, 8.838, 8.275], [7.311, 4.863, 5.186], [4.976, 3.59, 5.135], [1.847, 2.175, 7.479], [2.095, 8.552, 6.676], [9.407, 7.51, 9.29], [7.451, 4.331, 12.005], [8.381, 0.466, 10.225], [9.296, 1.217, 6.017], [4.892, 4.018, 11.775], [3.162, 3.992, 9.127], [4.357, 10.012, 8.776], [9.771, 6.56, 8.001], [8.167, 6.859, 10.106], [6.4, 3.652, 7.968], [5.002, 7.804, 5.924], [8.697, 2.614, 5.441], [0.099, 7.812, 10.424], [8.28, 0.032, 5.467], [0.277, 0.05, 9.33], [4.547, 1.686, 13.613], [0.486, 1.061, 11.635], [9.19, 10.485, 8.949], [6.131, 1.615, 13.197], [1.804, 5.96, 11.186], [6.719, 10.214, 5.872], [3.318, 1.574, 5.613], [5.481, 2.404, 7.397], [6.839, 0.212, 13.461], [0.452, 2.778, 16.445], [8.514, 4.124, 5.998], [2.554, 0.56, 10.072], [6.064, 8.851, 5.247], [6.329, 3.512, 11.171], [7.431, 8.357, 12.206], [1.253, 4.799, 7.708], [7.934, 8.689, 17.341], [6.236, 2.487, 22.042], [3.126, 9.163, 19.869], [7.701, 2.484, 23.434], [10.313, 0.835, 20.183], [4.003, 3.257, 17.584], [0.983, 5.987, 22.045], [0.984, 9.491, 22.041], [0.986, 2.49, 22.051], [8.959, 9.5, 21.844], [3.747, 7.741, 23.801], [6.555, 7.882, 17.898], [1.666, 3.714, 15.859], [0.179, 4.326, 20.263], [6.554, 4.232, 23.864], [3.71, 9.501, 21.845], [5.926, 10.08, 18.478], [6.728, 2.74, 14.217], [3.746, 4.239, 23.811], [5.123, 7.735, 22.335], [7.706, 5.984, 23.433], [9.596, 8.948, 17.444], [1.309, 7.74, 23.854], [8.962, 2.488, 21.852], [5.117, 0.737, 22.334], [8.999, 5.306, 16.342], [0.158, 3.063, 18.005], [5.83, 1.512, 17.977], [10.368, 0.74, 22.336], [0.811, 1.199, 16.403], [3.356, 7.798, 14.313], [9.844, 9.507, 19.432], [6.559, 7.735, 23.86], [0.652, 6.065, 19.379], [2.204, 10.394, 16.995], [7.706, 9.489, 23.43], [0.807, 2.482, 19.724], [7.45, 5.35, 14.826], [4.814, 4.691, 15.551], [2.456, 5.987, 23.43], [6.233, 9.486, 22.045], [2.454, 2.488, 23.439], [8.993, 4.239, 23.808], [4.987, 0.494, 20.136], [1.302, 0.737, 23.863], [8.154, 7.444, 16.133], [2.352, 5.094, 18.707], [7.362, 4.987, 17.423], [4.853, 4.238, 20.141], [8.993, 0.736, 23.809], [2.311, 7.338, 19.804], [10.336, 6.128, 17.599], [3.973, 6.05, 19.677], [6.55, 0.737, 23.86], [1.4, 9.695, 18.773], [3.744, 0.74, 23.807], [1.305, 4.241, 23.865], [10.371, 7.74, 22.332], [4.442, 2.399, 19.363], [6.153, 6.276, 16.582], [10.37, 4.236, 22.34], [4.772, 7.884, 20.145], [8.96, 5.99, 21.848], [8.998, 7.741, 23.801], [3.713, 5.985, 21.848], [2.455, 9.492, 23.429], [3.711, 2.492, 21.853], [5.118, 4.233, 22.339], [3.931, 9.643, 18.059], [6.234, 5.983, 22.049], [3.088, 4.904, 16.734], [10.23, 7.725, 20.165], [3.619, 0.888, 15.783], [1.396, 7.75, 12.971], [8.752, 3.744, 13.664], [5.334, 7.422, 14.888], [8.763, 10.387, 12.246], [10.458, 8.018, 15.298], [2.378, 6.376, 15.445], [5.327, 2.501, 16.053], [3.837, 5.453, 10.519], [9.243, 9.148, 14.067], [1.971, 8.982, 15.694], [9.561, 3.391, 15.78], [10.117, 5.868, 14.604], [4.477, 6.19, 17.721], [7.129, 8.801, 14.435], [3.639, 6.222, 13.102], [2.565, 1.736, 19.285], [5.712, 5.391, 13.403], [9.562, 1.586, 13.566], [7.858, 9.644, 18.985], [1.503, 5.377, 13.536]]}, "structure_after_r2SCAN": {"cell_angstrom": [10.5, 10.5, 29.0], "elements": "O O O O Si O Si O O O O O Si O O Si Si Si O Si Si O O O Si O Si O O Si O O O Si O O O O O Si Si O O Si O O O O O Si Si O O O O O O Si Si O Si O O O Si Si O O Si O O Si O Hf Hf O O O O O O O O O O O O Hf O O Hf Hf O O O Hf Hf O O Hf O Hf Hf O Hf Hf Hf Hf O O Hf O Hf O O O O O O O O O O Hf O O O O Hf Hf Hf Hf O O O O Hf O Hf O O Hf O O O Gd O Dy Dy O Gd Dy O O O O O Dy O O Dy O O Dy", "tags": "01001111001000010100011011110001001000001110110010001011111100011010110121211222221112211222122211121112112111222212111121112122211212222221211111111111111111111111", "positions_angstrom": [[7.958, 3.794, 7.495], [6.25, 8.648, 9.852], [5.118, 6.359, 5.195], [9.864, 5.05, 5.944], [2.927, 9.588, 9.466], [0.904, 2.741, 9.666], [0.567, 1.908, 12.964], [3.692, 9.722, 13.583], [9.252, 0.925, 7.646], [0.346, 1.408, 5.513], [0.558, 3.516, 12.824], [6.62, 9.999, 7.509], [1.799, 3.466, 8.457], [5.679, 4.941, 7.284], [5.818, 0.955, 5.336], [1.406, 7.562, 11.287], [1.825, 1.175, 6.191], [3.372, 0.718, 14.05], [1.164, 7.209, 6.402], [4.845, 2.131, 5.887], [5.746, 4.946, 5.651], [6.318, 3.745, 9.555], [6.416, 2.019, 11.573], [1.703, 10.051, 6.196], [1.061, 1.183, 10.079], [6.889, 9.971, 16.383], [6.875, 7.54, 10.861], [5.671, 6.532, 11.227], [5.318, 7.782, 7.524], [0.31, 5.913, 6.976], [3.46, 8.271, 5.85], [1.951, 1.355, 13.615], [8.858, 8.914, 8.675], [5.643, 9.071, 8.458], [2.697, 8.43, 10.654], [2.117, 8.838, 8.275], [7.311, 4.863, 5.186], [4.976, 3.59, 5.135], [1.847, 2.175, 7.479], [2.095, 8.552, 6.676], [9.374, 7.504, 9.278], [7.33, 4.441, 11.965], [8.397, 0.469, 10.226], [9.296, 1.217, 6.017], [4.797, 4.048, 11.74], [3.148, 4.008, 9.14], [4.357, 10.012, 8.776], [9.771, 6.56, 8.001], [8.127, 6.827, 10.063], [6.4, 3.652, 7.968], [5.002, 7.804, 5.924], [8.697, 2.614, 5.441], [0.033, 7.853, 10.432], [8.28, 0.032, 5.467], [0.287, 0.034, 9.286], [4.598, 1.692, 13.566], [0.467, 1.03, 11.59], [9.188, 10.482, 8.945], [6.177, 1.635, 13.12], [1.692, 5.968, 11.167], [6.719, 10.214, 5.872], [3.318, 1.574, 5.613], [5.481, 2.404, 7.397], [6.888, 0.227, 13.319], [0.395, 2.915, 16.26], [8.514, 4.124, 5.998], [2.552, 0.551, 10.068], [6.064, 8.851, 5.247], [6.244, 3.575, 11.138], [7.423, 8.294, 12.178], [1.253, 4.799, 7.708], [7.768, 8.816, 17.22], [6.014, 2.636, 21.836], [2.951, 9.32, 19.675], [7.479, 2.634, 23.229], [10.136, 0.992, 19.98], [3.82, 3.332, 17.447], [0.761, 6.136, 21.84], [0.761, 9.641, 21.836], [0.764, 2.639, 21.846], [8.737, 9.649, 21.638], [3.525, 7.89, 23.595], [6.375, 8.009, 17.775], [1.577, 3.857, 15.595], [0.014, 4.469, 20.074], [6.331, 4.382, 23.658], [3.488, 9.65, 21.64], [5.762, 10.191, 18.35], [6.767, 2.755, 14.145], [3.523, 4.388, 23.606], [4.901, 7.884, 22.13], [7.484, 6.133, 23.228], [9.436, 9.084, 17.295], [1.086, 7.889, 23.648], [8.739, 2.637, 21.647], [4.895, 0.886, 22.128], [8.838, 5.365, 16.236], [0.215, 3.251, 17.823], [5.696, 1.632, 17.892], [10.145, 0.889, 22.131], [0.748, 1.339, 16.207], [3.242, 7.851, 14.192], [9.695, 9.652, 19.254], [6.336, 7.884, 23.654], [0.498, 6.213, 19.205], [2.088, 10.506, 16.824], [7.484, 9.638, 23.225], [0.676, 2.62, 19.573], [7.355, 5.434, 14.755], [4.704, 4.762, 15.443], [2.233, 6.136, 23.225], [6.011, 9.636, 21.84], [2.232, 2.638, 23.234], [8.771, 4.388, 23.602], [4.779, 0.598, 19.974], [1.08, 0.886, 23.657], [7.995, 7.52, 16.062], [2.2, 5.246, 18.54], [7.223, 5.086, 17.337], [4.642, 4.383, 19.972], [8.77, 0.886, 23.603], [2.136, 7.494, 19.597], [10.2, 6.293, 17.417], [3.789, 6.203, 19.506], [6.328, 0.886, 23.654], [1.237, 9.838, 18.591], [3.522, 0.889, 23.602], [1.083, 4.39, 23.66], [10.148, 7.889, 22.126], [4.289, 2.526, 19.216], [6.033, 6.386, 16.481], [10.147, 4.386, 22.134], [4.584, 8.039, 19.967], [8.738, 6.139, 21.642], [8.776, 7.89, 23.596], [3.491, 6.134, 21.642], [2.232, 9.641, 23.224], [3.488, 2.641, 21.648], [4.896, 4.383, 22.133], [3.786, 9.759, 17.886], [6.012, 6.132, 21.843], [2.989, 5.0, 16.614], [10.056, 7.864, 19.976], [3.552, 0.94, 15.677], [1.364, 7.809, 12.929], [8.746, 3.832, 13.521], [5.232, 7.465, 14.775], [8.836, 10.348, 12.235], [10.393, 8.007, 15.31], [2.267, 6.49, 15.372], [5.268, 2.582, 15.926], [3.742, 5.503, 10.535], [9.19, 9.128, 14.053], [1.868, 9.081, 15.558], [9.449, 3.476, 15.696], [10.01, 5.886, 14.497], [4.346, 6.282, 17.579], [7.048, 8.823, 14.323], [3.545, 6.247, 13.024], [2.422, 1.834, 19.168], [5.624, 5.471, 13.338], [9.565, 1.614, 13.506], [7.703, 9.759, 18.825], [1.432, 5.381, 13.517]]}, "notes_on_the_results": {"known_limit": "Where our DFT code holds a lanthanide's 4f shell in the core, it uses pslibrary's PAW files with an added f projector. That projector was set by agreement with VASP, so a repeat in VASP isn't wholly independent. "}, "run_times": ["melt and quench of 2 cells with the learned potential PET-MAD, 64 runs (164 atoms): 3,601 to 6,739 s each on 4 vCPUs (AMD EPYC).", "r²SCAN relaxation in VASP, 128 runs (164 atoms): 1,107 to 6,938 s each on 16 vCPUs (AMD EPYC, Intel Xeon).", "HSE06 single point in VASP, 4 runs (164 atoms): 1,391 to 2,169 s each on 16 vCPUs (AMD EPYC, Intel Xeon)."]}